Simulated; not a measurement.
{"formula": "Sc3FeAl3Ge2", "space_group": "P-62m", "property": "magnetic moments under pressure", "method": {"name": "r²SCAN, from cells of slightly less and more volume with the shape and atoms relaxed, at 0 K", "program": "dft", "known_error": "In our tests of r²SCAN on three strongly magnetic metals, the net moment's fall with pressure was within 12% of the measured one in two of them, but three times too small in YFe₂, and in 29 crystals whose d ln m/d ln V was 1 or more, another meta-GGA found no magnetic order in half, and typically differed by a factor of two in the rest."}, "notes": ["The remaining notes are on the crystal's structure and ground state.", "r²SCAN can give a metal moments that are too large, or that the real one lacks, and can choose the wrong order."], "structure": {"cell": {"a": 6.652, "c": 3.991}, "sites": [["Sc", "3f", 0.408, 0, 0], ["Fe", "1a", 0, 0, 0], ["Al", "3g", 0.7685, 0, 0.5], ["Ge", "2d", "1/3", "2/3", 0.5]], "relaxed_in": "r²SCAN", "starting_structure": "a calculated one from the Open Quantum Materials Database"}, "values": {"log_moment_slope_with_log_volume": 2.98, "hydrostatic_bulk_modulus_GPa": 103}, "ground_state": {"method": "r²SCAN", "program": "dft", "energy_above_hull_meV_per_atom": 0, "magnetic_order": "antiferromagnetic"}, "notes_on_the_results": {"notes": ["With 2% less and more volume (steps of 0.02 in ln V), and the shape and atoms relaxed, in the same magnetic order, the pressure changes by +2.14 and −1.96 GPa, which is a bulk modulus of 103 GPa. Each 1% of volume changes a by 0.35% and c by 0.29%.", "The integral of the spin density's size, which is 0.26 μB per atom, changes by −6.17% when squeezed and by +5.76% when stretched, so d ln m/d ln V is 2.98."]}, "run_times": {"this_property": ["r²SCAN relaxation in a fixed cell, 5 runs (18 atoms, 448 k-points, spin-polarised): from 22 s (1 step) to 52 s (4 steps) on 16 vCPUs (AMD EPYC), summing to 3.0 min."]}}